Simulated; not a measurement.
{"formula": "Al2Te5", "space_group": "C2/m", "property": "point defect", "of": {"defect": "N on Te's site", "site": ["Te", "4i", 0.182, 0, 0.607]}, "method": {"name": "r²SCAN+rVV10 supercell at one k-point, searched from several starting structures in PBEsol, corrected for its size, and set against HSE06's band edges", "program": "VASP 6.6.1, with our DFT code for the band edges and the permittivity, and pydefect 0.10.1 for the correction", "known_error": "Twenty-four acceptors' levels were 0.26 eV from measured ones on average, and mostly too deep; formation energies were 0.5 eV off for Schottky and Frenkel pairs, nearly all in halides, and a like calculation of neutral oxygen vacancies was 0.8 eV off."}, "notes": ["Charges from +1 to −1 were calculated, in a supercell of 49 atoms whose images lie 9.9 Å apart. There, at one mean-value k-point, away from Γ, VASP relaxed nine defect structures with PBEsol, and then, with r²SCAN+rVV10, the best at each charge that the defect held. A relaxation stops, often at its first step in the second functional, once it is predicted to gain under 4 meV more in the first or 8 meV in the second, and that gain is counted. One that runs out of steps may have up to 50 meV left. The size correction (after Kumagai and Oba) uses a static permittivity of 8 to 55 by axis. Of three sites it is on the one that is lowest at a charge of −1, by 1.51 and 3.41 eV in PBEsol. Its other charges were started only there, and on another site its levels may differ.", "N₂ is taken as no richer than at 1000 K and 1 bar, and all else is at 0 K.", "Only the nearest neighbours are listed, so longer bonds may be left out.", "The remaining notes are on the crystal's structure and ground state.", "Without spin–orbit coupling, a narrow gap in r²SCAN+rVV10 of a compound of Sb, Te, Hg or Tl can be too wide as well as too narrow."], "caution": "Some of these results are doubtful; see the notes after them.", "structure": {"cell": {"a": 13.705, "b": 4.168, "c": 9.945, "beta": 126.79}, "sites": [["Al", "4i", 0.3726, 0, 0.5972], ["Te", "2a", 0, 0, 0], ["Te", "4i", 0.182, 0, 0.607], ["Te", "4i", 0.4116, 0, 0.1242]], "relaxed_in": "r²SCAN+rVV10", "starting_structure": "a calculated one from the Materials Project"}, "values": {"host_band_gap_eV": 1.43, "stable_charges": [0, -1], "transition_levels": [{"charges": "0/-1", "above_valence_band_eV": 0.02, "below_conduction_band_eV": 1.41, "kind": "shallow acceptor"}], "formation_energy_with_fermi_level_at_valence_band_top_eV": {"0": 2.44, "-1": 2.46}, "formation_energy_with_fermi_level_in_mid_gap_eV": 1.75, "growth_for_these_energies": {"favours_the_defect": "most", "chemical_potentials_from_elements_at_0_K_eV": {"N": -2.01, "Te": 0.0}, "in_equilibrium_with": ["elemental Te", "solid AlN from the Materials Project"]}}, "ground_state": {"method": "r²SCAN+rVV10", "program": "our DFT code", "energy_above_hull_meV_per_atom": 0, "magnetic_order": "none"}, "notes_on_the_results": {"notes": ["Aligned by the mean electrostatic potential, HSE06's valence-band top lies 0.19 eV below r²SCAN+rVV10's, and its conduction-band bottom 0.07 eV above r²SCAN+rVV10's, whose gap is 1.16 eV with the supercell's settings. These values leave out spin–orbit coupling, which narrows the ground state's gap by 0.03 eV. Unless it is said below, a deep level stays put while those edges move, so its depth changes by that edge's shift.", "The level (0/−1) is shallow: no deeper state of its hole was found by a search that began in PBEsol, and a hydrogen-like model with a calculated band mass of 0.41 free-electron masses binds it by roughly 0.019 eV.", "At a charge of −1, it has 3 Al at 1.83 Å, where Te had 3 Al at 2.68 Å, and lies 1.2 Å off the site.", "With the Fermi level at the valence-band top, the formation energy is 2.63 eV at a charge of +1. By these runs that charge is never stable, and in a larger cell the defect may not keep it."]}, "run_times": {"this_property": ["Our DFT code, r²SCAN single point, 2 runs (7 atoms): 9 s (48 k-points) and 14 s (180 k-points) on 4 vCPUs (AMD EPYC).", "Our DFT code, r²SCAN single point with band energies, 4 runs (7 atoms): from 9 s (48 k-points, bands at 10 k-points) to 16 s (48 k-points, bands at 61 k-points) on 4 vCPUs (AMD EPYC), summing to 54 s.", "Our DFT code, HSE06 single point with band energies (7 atoms, 81 k-points, bands at 8 k-points): 2.5 min on 16 vCPUs (AMD EPYC).", "Our DFT code, r²SCAN DFPT Γ-point phonons, permittivity and Born charges with their ground state (7 atoms, 81 k-points, 192-point k-mesh for the density and further k-points of its own for the field's response): 77 s on 16 vCPUs (AMD EPYC).", "pydefect, finite-size charge corrections, 8 runs: 2 to 4 s each on 4 vCPUs (AMD EPYC), summing to 23 s.", "Its runs, timed or not, include those on the perfect crystal, and any on an element, but not those behind its hull of competing phases."]}}